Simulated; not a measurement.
{"fragment": "SiH2N(C(CH3)(NCH3))(CH3)", "formula": "SiC4H11N2", "face": "CsCl-type RuSi(110)", "about": "Part of a network of reactions for the thermal atomic layer deposition of RuSi on itself. The slab was cut from the crystal at rev-vdW-DF2's lattice (a = 2.931 Å), and is 6.3 Å thick, with its lowest 50% of atoms held and Ru and Si outermost. In rev-vdW-DF2 it had the lowest surface energy of 8 endings of 5 low-index faces that aren't polar, each in its smallest cell, at chemical potentials midway between those of the film's equilibria with its two neighbouring solids. In rev-vdW-DF2's tests of this slab with Cl, CO and an adatom, a finer k-mesh than the energies' moved an energy of adsorption by up to 0.03 eV (1.5%), a wider cell (where the site was the same) by 0.02 eV (1.1%), and more held layers by 0.04 eV (2.2%), where the percentages are of those energies' mean size. The film is taken to be this form of the crystal, though it may grow in another, or be amorphous.", "method": "Plane-wave PAW DFT. rev-vdW-DF2 made the structures and vibrations, from starts that learned potentials proposed, and r²SCAN+rVV10, optB88-vdW and RPBE are single points on those structures. optB88-vdW is close kin to rev-vdW-DF2, so their agreement shows little, and RPBE has no dispersion, so it binds large fragments too weakly. A star marks what is adsorbed. Each fragment is alone in its cell on a clean face, where a film that grows is crowded and rough. Energies are electronic, with no zero-point energy unless they say so. The slab is Ru32Si32, with its lowest 32 atoms held, in a cell of 0.97 nm² by 25 Å, with a dipole correction. Its k-mesh is 2×2 shifted for structures and 3×3 for energies, which are extrapolated from a Gaussian smearing of 0.2 eV. Each energy had a search for lower electronic states. rev-vdW-DF2's also tested for a magnet, and the other methods have spin only where it found one. Free molecules and solids were relaxed in rev-vdW-DF2 too, in cells and meshes of their own, and each method has one cutoff for them and the slab. Atoms count as bonded within 1.22 times the sum of their covalent radii plus 0.1 Å, and hollows of different stacking aren't told apart. Wavenumbers are with the slab held still, so by the reduced mass the stretch of a bond to one of its atoms is too low, by up to about half where that atom is much the lighter.", "search": "The learned potential PET-MAD relaxed 112 starts, which were made by docking it at random sites. It then tried 96 changes to the lowest. Another learned potential relaxed 144 more starts. DFT relaxed 5 of the proposed structures.", "known_errors": ["Against 9 binding energies of H, O and small molecules on Ru, Rh and Ir, derived from measurements, the mean absolute error was 0.33 eV (29% of the mean size) in rev-vdW-DF2, 0.49 (43%) in r²SCAN+rVV10, 0.33 (29%) in optB88-vdW and 0.29 (25%) in RPBE. In rev-vdW-DF2, all of them were too strong. RPBE's error is mostly that of NH₃ and two alkanes, which it binds too weakly or not at all. In rev-vdW-DF2, 7 differences between them of over 0.2 eV (0.61 on average) were 25% off, and 100% had the right sign. So rev-vdW-DF2 missed our pass mark (0.2 eV and 25%, with differences under 50% off and 85% right in sign). Trends between faces are barely tested. No measured case had a halogen, a precursor or a large ligand, or was on Mo or a compound.", "A random 75 early fragments were searched again, about three times as hard and from another seed. In rev-vdW-DF2 that found a state over 0.1 eV lower (3% of a mean formation energy) in 6 of them, by at most 0.8 eV. The larger ones among them had had about 50 to 65 starts on PET-MAD, where later ones have 112."], "first_starts_that_became_something_else_on_PET-MAD": {"SiHN(C(CH3)(NCH3))(CH3)* + H*": 4, "[CH3][N]1[SiH]2[N]([CH3])[C]12[CH3]* + H*": 1, "[CH3][N]1[SiH2]2[N]([CH3])[C]12[CH3]*": 1}, "formation_energy_eV": {"reaction": "4 CH4(g) + 2 NH3(g) + SiH4(g) → SiH2N(C(CH3)(NCH3))(CH3)* + 7.5 H2(g)", "rev-vdW-DF2": 2.0, "r²SCAN+rVV10": 2.47, "optB88-vdW": 1.92, "RPBE": 4.4, "range": "2.48 eV, 92% of their mean size (0.55 eV without RPBE)", "signs": "agree"}, "in_rev-vdW-DF2": {"bonded": "N to 1 Si; Si to 2 Ru and 1 Si; H to 1 Ru", "bonds_to_the_slab_Å": {"N5–Si(s)": [1.92], "Si16–Ru(s)": [2.32, 2.53], "Si16–Si(s)": [2.88], "H18–Ru(s)": [1.74]}, "own_bonds_Å": {"C1–N5": 1.47, "N5–C6": 1.34, "C6–C7": 1.5, "C6–N11": 1.35, "N11–C12": 1.47, "N11–Si16": 1.86, "Si16–H17": 1.51, "Si16–H18": 1.73}, "bader_charge_e": -0.09, "bader_charges_e": {"C1": 0.31, "N5": -1.35, "C6": 1.02, "C7": 0.01, "N11": -1.38, "C12": 0.32, "Si16": 1.87}, "work_function_eV": {"clean": 5.14, "with_it": 3.41}, "d_band_centre_of_the_bonded_atoms_when_clean_eV": -1.33, "largest_move_of_a_slab_atom_Å": 0.7, "poses_and_their_eV_above_it_on_the_structures_mesh": [["N to 1 Si; Si to 2 Ru and 1 Si; H to 1 Ru", 0.0], ["N to 1 Ru; N to 1 Si; Si to 2 Ru and 1 Si; H to 1 Ru", 0.17], ["N to 1 Ru and 1 Si; C to 1 Si; N to 1 Ru; Si to 2 Ru", 0.3], ["N to 1 Ru; Si to 2 Ru and 1 Si; H to 1 Ru", 0.36], ["N to 1 Ru and 1 Si; C to 1 Si; N to 1 Ru; Si to 2 Ru and 1 Si; H to 1 Ru", 0.48]], "structure_Å": "C1 0.00 0.00 3.18; H2 -0.17 0.12 4.26; H3 1.01 -0.41 3.00; H4 -0.04 1.00 2.73; N5 -1.05 -0.82 2.57; C6 -1.56 -1.85 3.24; C7 -0.79 -2.48 4.37; H8 -1.41 -2.65 5.26; H9 0.09 -1.91 4.64; H10 -0.45 -3.47 4.02; N11 -2.72 -2.43 2.87; C12 -3.12 -3.69 3.53; H13 -3.98 -4.11 3.00; H14 -2.31 -4.44 3.47; H15 -3.39 -3.53 4.58; Si16 -4.05 -1.56 1.90; H17 -4.82 -0.98 3.06; H18 -5.13 -2.89 1.77; Si(s) -1.11 -0.65 0.66; Si(s) -2.53 -2.92 -0.13; Ru(s) -3.48 -0.50 -0.09; Ru(s) -5.14 -2.87 0.03"}, "run_times": ["a search for a fragment's poses with the learned potential PET-MAD (82 atoms): 747 s on 16 vCPUs (Intel Xeon).", "relaxations with a learned potential, and not DFT (82 atoms): 12 s on one shared H100.", "rev-vdW-DF2 relaxation of a slab, 6 runs (64 to 82 atoms): 22 to 161 s each on 16 vCPUs (AMD EPYC, Intel Xeon).", "rev-vdW-DF2 single point on a slab, with a search for lower electronic states, 3 runs (64 to 82 atoms): 13 to 261 s each on 16 vCPUs (AMD EPYC, Intel Xeon).", "r²SCAN+rVV10 single point on a slab, with a search for lower electronic states, 2 runs (64 to 82 atoms): 79 to 88 s each on 16 vCPUs (AMD EPYC).", "optB88-vdW single point on a slab, with a search for lower electronic states, 2 runs (64 to 82 atoms): 22 to 65 s each on 16 vCPUs (AMD EPYC).", "RPBE single point on a slab, with a search for lower electronic states, 2 runs (64 to 82 atoms): 19 to 29 s each on 16 vCPUs (AMD EPYC).", "rev-vdW-DF2 force constants of an adsorbate by finite differences in the DFT code, 3 runs (82 atoms): 359 to 434 s each on 16 vCPUs (AMD EPYC, Intel Xeon)."]}